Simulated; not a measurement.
{"series": "the reactions of one O vacancy (at O278, a vacancy of O) in a stack of SiO₂ on the polar faces of 4H-SiC, by the reagent", "what_changes": "the reagent", "about": "These values are gathered from the members' own records, and the series may have further members that aren't given here. A pair of members is compared in the methods that have both. The methods disagree on it if two put it in opposite orders, each by more than any stated margin, and it's otherwise too close to tell if one is within that margin. Signs are counted likewise. A percentage is null where the mean size is within the margin. Agreement between methods doesn't show that they're right.", "quantities": [{"quantity": "the barrier from the start, in eV", "methods_and_checks": [{"for": ["H that leaves"], "about": "Plane-wave PAW DFT, with waves that fade out about a cutoff of 510 eV and end at 561, the one k-point (¼, ¼, ¼) and 0.01 eV of Gaussian smearing. A learned potential proposed each route, and r²SCAN and HSE06 each relaxed its ends and its elastic band, unless a member's note says otherwise. The other hybrids are single points on HSE06's path, and the other functionals on r²SCAN's. Each member has its own lowest route, so the partner atoms can differ, as well as what the series changes. A route has a start and an end. Each is this route's own local minimum, with the reactants or the products side by side, and their lowest form can lie well under it. Against 10 measured activation energies of H₂'s reaction with dangling bonds and of the H's loss, with zero-point terms, HSE06 was 0.35 eV off on average (16% of their size). That missed our marks, but beat predicting no change between like cases. The others' mean misses were: HISS 0.36 eV (17%), r²SCAN 0.39 eV (18%). At the Si and Ge of a channel, its barriers counted from H₂ in the gas were on average 0.33 eV too low (21%), and its energies to free an H atom 0.48 eV too high (18%). Some of the measured barriers count from H₂ dissolved in the oxide, which could move that first error by 0.1 eV (6%) either way. Those are all in Si, SiGe, SiC or SiO₂, and no other material's, passivant's or step's energy was checked."}, {"for": ["HF", "H₂", "H₂O", "NH₃", "an H atom"], "about": "Plane-wave PAW DFT, with waves that fade out about a cutoff of 510 eV and end at 561, the one k-point (¼, ¼, ¼) and 0.01 eV of Gaussian smearing. A learned potential proposed each route, and r²SCAN and HSE06 each relaxed its ends and its elastic band, unless a member's note says otherwise. The other hybrids are single points on HSE06's path, and the other functionals on r²SCAN's. Each member has its own lowest route, so the partner atoms can differ, as well as what the series changes. A route has a start and an end. Each is this route's own local minimum, with the reactants or the products side by side, and their lowest form can lie well under it. A site alone was relaxed once from the clean stack's structure, with no search for lower forms. Against 10 measured activation energies of H₂'s reaction with dangling bonds and of the H's loss, with zero-point terms, HSE06 was 0.35 eV off on average (16% of their size). That missed our marks, but beat predicting no change between like cases. The others' mean misses were: HISS 0.36 eV (17%), r²SCAN 0.39 eV (18%). At the Si and Ge of a channel, its barriers counted from H₂ in the gas were on average 0.33 eV too low (21%), and its energies to free an H atom 0.48 eV too high (18%). Some of the measured barriers count from H₂ dissolved in the oxide, which could move that first error by 0.1 eV (6%) either way. Those are all in Si, SiGe, SiC or SiO₂, and no other material's, passivant's or step's energy was checked."}], "members": [{"member": "H that leaves", "note": "The step is Si–H–Si → Si–Si + H on a nearby anion, in a cell of charge +1.", "HSE06": 2.37, "HISS": 2.6, "r²SCAN": 2.39}, {"member": "HF", "note": "The step is Si–Si + HF → Si–F + H–Si.", "HSE06": 0.65, "HISS": 0.73, "r²SCAN": 0.57, "r²SCAN+rVV10": 0.57, "RPBE": 0.53}, {"member": "H₂", "note": "The step is Si–Si + H₂ → Si–H + H–Si.", "HSE06": 1.74, "r²SCAN": 1.64, "r²SCAN+rVV10": 1.63, "RPBE": 1.52}, {"member": "H₂O", "note": "The step is Si–Si + H₂O → Si–OH + H–Si. In r²SCAN the path passes a well of at least 0.71 eV, so it is more than one step, and only one of its tops was climbed."}, {"member": "NH₃", "note": "The step is Si–Si + NH₃ → Si–NH₂ + H–Si. In HSE06 and r²SCAN the step between the relaxed ends differs from its name, as Si200–N283 is bonded at both ends. In HSE06 and r²SCAN the program warned that an end may lie above its minimum, which would make the barrier from it too low. In r²SCAN another route's start, with the reactants placed otherwise, lies 0.37 eV under this one's, so the barrier from there is that much higher. In r²SCAN another route's end, with the products placed otherwise, lies 0.12 eV under this one's, so the barrier from there is that much higher.", "HSE06": 1.1, "HISS": 1.15, "r²SCAN": 1.11, "r²SCAN+rVV10": 1.09}, {"member": "an H atom", "note": "The step is Si–Si + a free H atom → Si• + H–Si, or a bridge of H. In r²SCAN another route's start, with the reactants placed otherwise, lies 0.09 eV under this one's, so the barrier from there is that much higher.", "r²SCAN": 0.7}]}, {"quantity": "the reverse barrier, in eV", "methods_and_checks": [{"for": ["H that leaves"], "about": "Plane-wave PAW DFT, with waves that fade out about a cutoff of 510 eV and end at 561, the one k-point (¼, ¼, ¼) and 0.01 eV of Gaussian smearing. A learned potential proposed each route, and r²SCAN and HSE06 each relaxed its ends and its elastic band, unless a member's note says otherwise. The other hybrids are single points on HSE06's path, and the other functionals on r²SCAN's. Each member has its own lowest route, so the partner atoms can differ, as well as what the series changes. A route has a start and an end. Each is this route's own local minimum, with the reactants or the products side by side, and their lowest form can lie well under it. Against 10 measured activation energies of H₂'s reaction with dangling bonds and of the H's loss, with zero-point terms, HSE06 was 0.35 eV off on average (16% of their size). That missed our marks, but beat predicting no change between like cases. The others' mean misses were: HISS 0.36 eV (17%), r²SCAN 0.39 eV (18%). At the Si and Ge of a channel, its barriers counted from H₂ in the gas were on average 0.33 eV too low (21%), and its energies to free an H atom 0.48 eV too high (18%). Some of the measured barriers count from H₂ dissolved in the oxide, which could move that first error by 0.1 eV (6%) either way. Those are all in Si, SiGe, SiC or SiO₂, and no other material's, passivant's or step's energy was checked."}, {"for": ["HF", "H₂", "H₂O", "NH₃", "an H atom"], "about": "Plane-wave PAW DFT, with waves that fade out about a cutoff of 510 eV and end at 561, the one k-point (¼, ¼, ¼) and 0.01 eV of Gaussian smearing. A learned potential proposed each route, and r²SCAN and HSE06 each relaxed its ends and its elastic band, unless a member's note says otherwise. The other hybrids are single points on HSE06's path, and the other functionals on r²SCAN's. Each member has its own lowest route, so the partner atoms can differ, as well as what the series changes. A route has a start and an end. Each is this route's own local minimum, with the reactants or the products side by side, and their lowest form can lie well under it. A site alone was relaxed once from the clean stack's structure, with no search for lower forms. Against 10 measured activation energies of H₂'s reaction with dangling bonds and of the H's loss, with zero-point terms, HSE06 was 0.35 eV off on average (16% of their size). That missed our marks, but beat predicting no change between like cases. The others' mean misses were: HISS 0.36 eV (17%), r²SCAN 0.39 eV (18%). At the Si and Ge of a channel, its barriers counted from H₂ in the gas were on average 0.33 eV too low (21%), and its energies to free an H atom 0.48 eV too high (18%). Some of the measured barriers count from H₂ dissolved in the oxide, which could move that first error by 0.1 eV (6%) either way. Those are all in Si, SiGe, SiC or SiO₂, and no other material's, passivant's or step's energy was checked."}], "members": [{"member": "H that leaves", "note": "The step is Si–H–Si → Si–Si + H on a nearby anion, in a cell of charge +1.", "HSE06": 2.17, "HISS": 2.33}, {"member": "HF", "note": "The step is Si–Si + HF → Si–F + H–Si.", "HSE06": 2.42, "HISS": 2.64, "r²SCAN": 2.45, "r²SCAN+rVV10": 2.43, "RPBE": 2.28}, {"member": "H₂", "note": "The step is Si–Si + H₂ → Si–H + H–Si.", "HSE06": 2.55, "HISS": 2.81, "r²SCAN": 2.49, "r²SCAN+rVV10": 2.47, "RPBE": 2.31}, {"member": "H₂O", "note": "The step is Si–Si + H₂O → Si–OH + H–Si. In r²SCAN the path passes a well of at least 0.71 eV, so it is more than one step, and only one of its tops was climbed.", "HSE06": 3.98, "HISS": 4.32, "r²SCAN": 3.92, "r²SCAN+rVV10": 3.89, "RPBE": 3.75}, {"member": "NH₃", "note": "The step is Si–Si + NH₃ → Si–NH₂ + H–Si. In HSE06 and r²SCAN the step between the relaxed ends differs from its name, as Si200–N283 is bonded at both ends. In HSE06 and r²SCAN the program warned that an end may lie above its minimum, which would make the barrier from it too low. In r²SCAN another route's start, with the reactants placed otherwise, lies 0.37 eV under this one's, so the barrier from there is that much higher. In r²SCAN another route's end, with the products placed otherwise, lies 0.12 eV under this one's, so the barrier from there is that much higher.", "HSE06": 1.89, "r²SCAN": 2.01, "r²SCAN+rVV10": 1.98, "RPBE": 1.99}, {"member": "an H atom", "note": "The step is Si–Si + a free H atom → Si• + H–Si, or a bridge of H. In r²SCAN another route's start, with the reactants placed otherwise, lies 0.09 eV under this one's, so the barrier from there is that much higher."}]}, {"quantity": "the reaction energy, in eV", "methods_and_checks": [{"for": ["H that leaves"], "about": "Plane-wave PAW DFT, with waves that fade out about a cutoff of 510 eV and end at 561, the one k-point (¼, ¼, ¼) and 0.01 eV of Gaussian smearing. A learned potential proposed each route, and r²SCAN and HSE06 each relaxed its ends and its elastic band, unless a member's note says otherwise. The other hybrids are single points on HSE06's path, and the other functionals on r²SCAN's. Each member has its own lowest route, so the partner atoms can differ, as well as what the series changes. A route has a start and an end. Each is this route's own local minimum, with the reactants or the products side by side, and their lowest form can lie well under it. Against 10 measured activation energies of H₂'s reaction with dangling bonds and of the H's loss, with zero-point terms, HSE06 was 0.35 eV off on average (16% of their size). That missed our marks, but beat predicting no change between like cases. The others' mean misses were: HISS 0.36 eV (17%), r²SCAN 0.39 eV (18%). At the Si and Ge of a channel, its barriers counted from H₂ in the gas were on average 0.33 eV too low (21%), and its energies to free an H atom 0.48 eV too high (18%). Some of the measured barriers count from H₂ dissolved in the oxide, which could move that first error by 0.1 eV (6%) either way. Those are all in Si, SiGe, SiC or SiO₂, and no other material's, passivant's or step's energy was checked."}, {"for": ["HF", "H₂", "H₂O", "NH₃", "an H atom"], "about": "Plane-wave PAW DFT, with waves that fade out about a cutoff of 510 eV and end at 561, the one k-point (¼, ¼, ¼) and 0.01 eV of Gaussian smearing. A learned potential proposed each route, and r²SCAN and HSE06 each relaxed its ends and its elastic band, unless a member's note says otherwise. The other hybrids are single points on HSE06's path, and the other functionals on r²SCAN's. Each member has its own lowest route, so the partner atoms can differ, as well as what the series changes. A route has a start and an end. Each is this route's own local minimum, with the reactants or the products side by side, and their lowest form can lie well under it. A site alone was relaxed once from the clean stack's structure, with no search for lower forms. Against 10 measured activation energies of H₂'s reaction with dangling bonds and of the H's loss, with zero-point terms, HSE06 was 0.35 eV off on average (16% of their size). That missed our marks, but beat predicting no change between like cases. The others' mean misses were: HISS 0.36 eV (17%), r²SCAN 0.39 eV (18%). At the Si and Ge of a channel, its barriers counted from H₂ in the gas were on average 0.33 eV too low (21%), and its energies to free an H atom 0.48 eV too high (18%). Some of the measured barriers count from H₂ dissolved in the oxide, which could move that first error by 0.1 eV (6%) either way. Those are all in Si, SiGe, SiC or SiO₂, and no other material's, passivant's or step's energy was checked."}], "members": [{"member": "H that leaves", "note": "The step is Si–H–Si → Si–Si + H on a nearby anion, in a cell of charge +1.", "HSE06": 0.2, "HISS": 0.27, "r²SCAN": 0.33}, {"member": "HF", "note": "The step is Si–Si + HF → Si–F + H–Si.", "HSE06": -1.77, "HISS": -1.91, "r²SCAN": -1.89, "r²SCAN+rVV10": -1.86, "RPBE": -1.75}, {"member": "H₂", "note": "The step is Si–Si + H₂ → Si–H + H–Si.", "r²SCAN": -0.85, "r²SCAN+rVV10": -0.83, "RPBE": -0.79}, {"member": "H₂O", "note": "The step is Si–Si + H₂O → Si–OH + H–Si. In r²SCAN the path passes a well of at least 0.71 eV, so it is more than one step, and only one of its tops was climbed.", "HSE06": -0.8, "HISS": -0.94, "r²SCAN+rVV10": -0.88, "RPBE": -0.6}, {"member": "NH₃", "note": "The step is Si–Si + NH₃ → Si–NH₂ + H–Si. In HSE06 and r²SCAN the step between the relaxed ends differs from its name, as Si200–N283 is bonded at both ends. In HSE06 and r²SCAN the program warned that an end may lie above its minimum, which would make the barrier from it too low. In r²SCAN another route's start, with the reactants placed otherwise, lies 0.37 eV under this one's, so the barrier from there is that much higher. In r²SCAN another route's end, with the products placed otherwise, lies 0.12 eV under this one's, so the barrier from there is that much higher.", "HSE06": -0.79, "HISS": -0.9, "r²SCAN": -0.9, "RPBE": -0.83}, {"member": "an H atom", "note": "The step is Si–Si + a free H atom → Si• + H–Si, or a bridge of H. In r²SCAN another route's start, with the reactants placed otherwise, lies 0.09 eV under this one's, so the barrier from there is that much higher.", "HSE06": -1.23, "HISS": -1.22, "LC-ωPBE": -1.22, "r²SCAN": -1.25, "r²SCAN+rVV10": -1.24, "RPBE": -1.37}]}, {"quantity": "the top's height over the separated reactants, with the site neutral, any molecule in the gas and any carrier at the band edge of 4H-SiC, in eV", "methods_and_checks": ["Plane-wave PAW DFT, with waves that fade out about a cutoff of 510 eV and end at 561, the one k-point (¼, ¼, ¼) and 0.01 eV of Gaussian smearing. A learned potential proposed each route, and r²SCAN and HSE06 each relaxed its ends and its elastic band, unless a member's note says otherwise. The other hybrids are single points on HSE06's path, and the other functionals on r²SCAN's. Each member has its own lowest route, so the partner atoms can differ, as well as what the series changes. A route has a start and an end. Each is this route's own local minimum, with the reactants or the products side by side, and their lowest form can lie well under it. A site alone was relaxed once from the clean stack's structure, with no search for lower forms. Against 10 measured activation energies of H₂'s reaction with dangling bonds and of the H's loss, with zero-point terms, HSE06 was 0.35 eV off on average (16% of their size). That missed our marks, but beat predicting no change between like cases. The others' mean misses were: HISS 0.36 eV (17%), r²SCAN 0.39 eV (18%). At the Si and Ge of a channel, its barriers counted from H₂ in the gas were on average 0.33 eV too low (21%), and its energies to free an H atom 0.48 eV too high (18%). Some of the measured barriers count from H₂ dissolved in the oxide, which could move that first error by 0.1 eV (6%) either way. Those are all in Si, SiGe, SiC or SiO₂, and no other material's, passivant's or step's energy was checked."], "members": [{"member": "HF", "note": "The step is Si–Si + HF → Si–F + H–Si.", "HSE06": 1.11, "HISS": 1.14, "r²SCAN+rVV10": 0.63, "RPBE": 1.42}, {"member": "H₂", "note": "The step is Si–Si + H₂ → Si–H + H–Si.", "HSE06": 2.42, "HISS": 2.56, "r²SCAN": 2.28, "r²SCAN+rVV10": 2.17, "RPBE": 2.5}, {"member": "H₂O", "note": "The step is Si–Si + H₂O → Si–OH + H–Si. In r²SCAN the path passes a well of at least 0.71 eV, so it is more than one step, and only one of its tops was climbed."}, {"member": "NH₃", "note": "The step is Si–Si + NH₃ → Si–NH₂ + H–Si. In HSE06 and r²SCAN the step between the relaxed ends differs from its name, as Si200–N283 is bonded at both ends. In HSE06 and r²SCAN the program warned that an end may lie above its minimum, which would make the barrier from it too low. In r²SCAN another route's start, with the reactants placed otherwise, lies 0.37 eV under this one's, so the barrier from there is that much higher. In r²SCAN another route's end, with the products placed otherwise, lies 0.12 eV under this one's, so the barrier from there is that much higher.", "HSE06": 1.98, "HISS": 1.98, "r²SCAN": 1.77, "r²SCAN+rVV10": 1.47, "RPBE": 2.65}, {"member": "an H atom", "note": "The step is Si–Si + a free H atom → Si• + H–Si, or a bridge of H. In r²SCAN another route's start, with the reactants placed otherwise, lies 0.09 eV under this one's, so the barrier from there is that much higher."}]}]}